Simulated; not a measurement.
{"formula": "CaLaPt4In2", "space_group": "P-6m2", "property": "Bader charges", "method": {"name": "r²SCAN, with Bader's analysis of the density", "program": "our DFT code", "known_error": "In our tests on over 100 crystals, our DFT code's and VASP's mean charges of an element differed by 0.01 e in the median, and by about 0.3 e at most, in perchlorates, where our DFT code's match a calculation with all the electrons."}, "notes": ["A Bader charge is not an oxidation state: in a salt it's usually smaller, and in an alloy it also counts how the atoms share the space.", "Our own script averages the atoms' charges, and gives any maximum of the density on a bond between two like atoms of a non-metal or metalloid to those atoms.", "Electrons between the atoms, as in an electride, count as an atom's unless the density has a maximum there.", "The values leave out spin–orbit coupling."], "structure": {"cell": {"a": 4.601, "c": 9.241}, "sites": [["Ca", "1a", 0, 0, 0], ["La", "1d", "1/3", "2/3", 0.5], ["Pt", "2g", 0, 0, 0.3301], ["Pt", "2h", "1/3", "2/3", 0.1621], ["In", "2i", "2/3", "1/3", 0.2364]], "relaxed_in": "r²SCAN", "starting_structure": "a calculated one from the Open Quantum Materials Database"}, "values": {"mean_charges_e": {"Ca": 1.41, "La": 1.63, "Pt": -1.08, "In": 0.65}, "mean_basin_volumes_Å3": {"Ca": 12.8, "La": 20.5, "Pt": 24.6, "In": 19.0}}, "ground_state": {"method": "r²SCAN", "program": "our DFT code", "energy_above_hull_meV_per_atom": 49, "magnetic_order": "none"}, "run_times": {"this_property": ["Our DFT code, r²SCAN single point with Bader charges (8 atoms, 726 k-points): 32 s on 4 vCPUs (AMD EPYC)."]}}